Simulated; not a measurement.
{"material": "amorphous Si₅₀B₂₆Al₂₄ oxide", "nominal_atomic_percent": {"Al": 8.73, "B": 9.45, "O": 63.64, "Si": 18.18}, "how_its_cells_were_made": "The learned potential PET-MAD-S 1.6 cooled 6 melts of about 99 atoms (starting temperature 3900 to 4500 K) at 110 to 120 K/ps, with its pressure corrected to DFT's, to 45% of their starting temperature, and then to 300 K in a few ps. VASP, in r²SCAN+rVV10 without spin, then relaxed each glass's atoms and volume at 0 K. Springs kept the hot anions from pairing. So fast a quench leaves more disorder than a real glass has, and the composition may really crystallise or unmix.", "cell": "Number 4 of 6. One cell's values scatter about the glass's.", "atoms_in_the_cell": {"Al": 9, "B": 9, "O": 63, "Si": 18}, "structure": {"method": "A learned potential's quench, last relaxed in r²SCAN+rVV10 by our DFT code.", "cubic_cell_side_angstrom": 11.215, "positions_angstrom": {"Al": [[6.61, 10.9, 2.1], [6.01, 0.61, 4.7], [8.79, 2.14, 5.66], [10.22, 3.26, 10.14], [5.88, 6.93, 7.0], [3.06, 2.36, 5.06], [6.84, 9.28, 5.09], [6.13, 10.68, 10.78], [4.89, 8.38, 1.58]], "B": [[2.52, 7.98, 2.89], [0.3, 11.08, 2.16], [2.62, 5.51, 2.43], [3.63, 0.21, 6.31], [7.85, 11.03, 7.01], [5.43, 7.21, 4.27], [5.41, 6.54, 10.64], [4.8, 0.75, 8.46], [1.2, 10.74, 6.57]], "O": [[0.52, 10.16, 1.24], [10.72, 8.22, 4.0], [8.55, 7.15, 2.97], [2.24, 6.65, 3.09], [5.5, 0.07, 9.36], [0.45, 9.76, 5.95], [6.43, 5.74, 10.1], [8.58, 7.56, 8.94], [0.71, 0.26, 7.57], [8.1, 9.99, 1.63], [2.41, 10.96, 5.95], [5.85, 1.26, 2.86], [3.95, 5.18, 2.29], [9.84, 9.93, 10.73], [7.38, 9.42, 10.32], [2.25, 1.89, 9.1], [8.42, 8.66, 5.14], [10.84, 6.67, 9.65], [1.65, 4.67, 1.96], [7.26, 5.93, 6.72], [8.08, 2.39, 2.09], [4.36, 6.27, 7.44], [6.75, 10.78, 6.13], [1.03, 8.82, 10.21], [9.23, 2.1, 10.94], [8.72, 3.79, 6.0], [5.17, 5.9, 4.52], [4.32, 0.91, 5.3], [2.08, 6.79, 8.79], [0.64, 0.24, 10.15], [10.52, 5.92, 1.67], [5.72, 7.94, 5.46], [7.26, 1.97, 4.65], [1.61, 1.89, 4.25], [3.19, 8.46, 1.84], [6.98, 3.35, 11.05], [6.38, 10.33, 3.78], [4.17, 6.4, 10.11], [9.44, 6.19, 5.15], [1.43, 6.46, 0.17], [4.03, 3.52, 4.31], [0.31, 10.76, 3.58], [6.21, 8.25, 8.12], [3.19, 4.34, 8.78], [0.1, 4.12, 11.11], [10.9, 2.4, 8.81], [8.0, 5.38, 1.08], [8.9, 4.87, 9.88], [6.96, 0.75, 0.46], [5.52, 7.84, 3.12], [5.43, 10.03, 1.06], [8.97, 7.71, 0.48], [10.13, 1.69, 4.62], [8.18, 10.05, 7.92], [5.68, 7.4, 0.4], [9.74, 5.57, 7.58], [4.69, 2.12, 8.44], [4.14, 11.19, 7.52], [6.24, 3.99, 3.06], [2.76, 2.71, 6.7], [8.53, 0.95, 6.89], [0.07, 1.21, 2.14], [2.05, 8.84, 3.88]], "Si": [[0.58, 5.26, 0.89], [6.86, 2.52, 3.13], [1.1, 7.21, 10.0], [8.7, 5.34, 6.33], [9.03, 6.53, 1.58], [0.79, 1.24, 8.88], [8.61, 9.27, 0.31], [0.2, 1.36, 3.8], [9.48, 6.23, 8.99], [3.48, 5.93, 8.72], [3.22, 2.83, 8.22], [7.85, 2.12, 0.48], [4.83, 4.64, 3.55], [7.57, 8.79, 8.73], [7.52, 4.85, 10.86], [9.27, 7.56, 4.36], [0.23, 10.08, 10.83], [0.61, 9.29, 4.41]]}}, "density": {"method": "The volume that VASP's r²SCAN+rVV10 gave after the learned potential's quench.", "known_error": "It was 4% from the measured density (root mean square) in 45 oxide glasses and dense films.", "g_per_cm3": 2.18}, "thermal_conductivity": {"method": "Calculated by the harmonic theory of Allen and Feldman, in r²SCAN+rVV10 without spin, by our plane-wave PAW DFT code. That relaxed the cell's atoms again at its volume, to 0.003 eV/Å, and found its force constants by perturbation theory, at 500 eV and Γ. They were interpolated to 4×4×4 wavevectors, with the long-ranged forces of the Born charges. A mode's diffusivity sums its couplings to the others by the heat flux, and we gave that sum's delta function a Gaussian's standard deviation of 1.6 meV, which is four spacings of the lower half of the modes. The modes have Bose–Einstein statistics, and the structure is frozen at every temperature. Anharmonicity, the long free paths of sound waves, any electrons' heat and a film's interfaces are left out.", "known_error": "It usually reads low, and it failed its check on films. For about 55 bulk oxide glasses at room temperature, it gave a median 0.8 of the measured value, and 0.65 to 1.1 for eight in ten. About a quarter of those were measured as diffusivities, which we multiplied by our own heat capacities. For 19 oxide and nitride films the median was 0.8 too, but that range was 0.5 to 1.6, and it predicted the changes between one laboratory's films no better than assuming none. In–Zn and In–Ga–Zn oxides read 0.45 to 0.75, and no oxide of Hf or Zr could be checked. Other temperatures are nearly unchecked, and the cold values can be much lower still, as Si₃N₄'s was at 100 K.", "at_300_k_w_per_m_k": 0.842, "along_x_y_and_z_at_300_k_w_per_m_k": [0.73, 0.948, 0.847], "by_temperature_w_per_m_k": {"100 K": 0.422, "150 K": 0.582, "200 K": 0.696, "250 K": 0.779, "300 K": 0.842, "400 K": 0.928, "500 K": 0.982, "600 K": 1.02}}, "dielectric_response": {"method": "Perturbation theory in r²SCAN+rVV10 by our DFT code, on a shifted 2×2×2 mesh, with the ions' part from the harmonic modes at Γ. One soft mode can dominate that part in a cell.", "known_error": "These weren't themselves checked against measurements. In 356 oxide cells both constants were a median 2% above those of a method in VASP, whose static constant erred by about 25% against measured oxides. That one was 1.6 to 1.8 times too high for five of nine films with much La or Zr, and only 0.4 to 0.6 of the four highest measured constants, those of Nb₂O₅, SrTa₂O₆, LaLuO₃ and a bismuth borate.", "electronic_dielectric_constant": 2.19, "static_dielectric_constant": 4.1, "mean_born_charges_e": {"Al": 2.71, "B": 2.16, "O": -1.61, "Si": 3.19}}, "run_times": ["r²SCAN+rVV10 relaxation, perturbation theory with a field and Allen–Feldman sums in our DFT code (99 atoms): 422 s on 16 vCPUs (AMD EPYC)."]}